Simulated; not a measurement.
{"formula": "La2Cu2Sn3", "space_group": "Cmcm", "property": "relaxed structure and formation energy", "method": {"name": "r²SCAN", "program": "dft", "known_error": "On alloys and other crystals with few anions or none in our tests, it missed measured formation enthalpies by 0.05 eV per atom and volumes by 1.5% on average. Its competing phases and elements may have used any of our builds. Put on one zero, their energies agreed within 0.13 meV per atom in nine of ten, but about one magnetic run in fifty ended in another state."}, "notes": ["The values with spin–orbit coupling rest on a further run, with no atom moved. All the others leave it out.", "The hull is built from a list of measured and predicted phases of these elements, in the same method. Most of those were relaxed by a learned potential and then loosely by DFT, which in a few left the potential's cell as it was.", "In our tests the cohesive energies of 22 transition metals missed by 0.4 eV per atom on average, and a compound carries its elements' errors in proportion.", "The states at the Fermi level are averaged over about 0.1 eV.", "A label such as La1 counts that element's sites, in the structure's order.", "The formation energy is relative to double hcp La, fcc Cu and grey Sn.", "Our list of phases has no other structure of this formula, so none was compared.", "r²SCAN puts grey tin, the reference for Sn, about 0.1 eV per atom too far below white tin, the metal (against the real difference in Mehl et al., arXiv:2010.07168). So a metal's formation energy can be about 0.1 eV too high for each Sn atom, as our fit to measured intermetallics also finds, with a wide scatter. That changes its energy above the hull only where elemental Sn is a competing phase."], "structure": {"cell": {"a": 4.737, "b": 19.938, "c": 7.212}, "sites": [["La", "4c", 0, 0.0468, 0.25], ["La", "4c", 0, 0.8362, 0.25], ["Cu", "8f", 0, 0.3061, 0.5705], ["Sn", "4c", 0, 0.2205, 0.25], ["Sn", "8f", 0, 0.4305, 0.0534]], "relaxed_in": "r²SCAN", "before_relaxation": {"source": "a calculated one from the Alexandria database", "space_group": "Cmcm", "cell": {"a": 4.762, "b": 19.996, "c": 7.228}, "sites": [["La", "4c", 0, 0.0442, 0.25], ["La", "4c", 0, 0.8374, 0.25], ["Cu", "8f", 0, 0.3036, 0.566], ["Sn", "4c", 0, 0.2191, 0.25], ["Sn", "8f", 0, 0.4296, 0.0509]]}}, "values": {"formation_energy_eV_per_atom": -0.61, "energy_above_hull_meV_per_atom": 28, "cohesive_energy_eV_per_atom": 4.24, "band_gap_eV": 0.0, "states_at_fermi_level_per_eV_per_atom": 0.24, "unenhanced_sommerfeld_coefficient_mJ_per_K2_per_mol_of_atoms": 0.57, "density_g_per_cm3": 7.42, "volume_Å3_per_atom": 24.33, "magnetic_order": "none", "formation_energy_with_spin_orbit_eV_per_atom": -0.612, "band_gap_with_spin_orbit_eV": 0.0, "states_at_fermi_level_with_spin_orbit_per_eV_per_atom": 0.24, "dimensions_of_bonding": 3, "is_polar": false, "nearest_neighbours_Å": {"Cu–Cu": 2.59, "Cu–Sn": 2.64, "La–Cu": 3.12, "La–Sn": 3.26}, "neighbours": {"La1": "9 Sn (4 at 3.26, 1 at 3.46 and 4 at 3.60 Å)", "La2": "6 Cu (2 at 3.12 and 4 at 3.36 Å) and 8 Sn (2 at 3.31, 4 at 3.34 and 2 at 3.78 Å)", "Cu": "1 Cu at 2.59 Å, 4 Sn (1 at 2.64, 2 at 2.75 and 1 at 2.87 Å) and 3 La (1 at 3.12 and 2 at 3.36 Å)", "Sn1": "6 Cu (4 at 2.75 and 2 at 2.87 Å) and 5 La (2 at 3.31, 1 at 3.46 and 2 at 3.78 Å)", "Sn2": "1 Cu at 2.64 Å, 2 Sn at 2.84 and 2.88 Å and 6 La (2 at 3.26, 2 at 3.34 and 2 at 3.60 Å)"}, "lowest_mixture_of_other_formulas": [{"formula": "La3Cu2Sn4", "space_group": "C2/m", "share_of_atoms": 0.643, "formation_energy_eV_per_atom": -0.714, "structure_is_from": "Alexandria"}, {"formula": "LaCu2Sn2", "space_group": "P4/nmm", "share_of_atoms": 0.357, "formation_energy_eV_per_atom": -0.501, "structure_is_from": "the Materials Project"}], "energy_above_that_mixture_meV_per_atom": 28}, "notes_on_the_results": {"notes": ["DFT reaches this structure both by itself and after a learned potential has taken the relaxation's first steps. No distortion of lower symmetry was looked for, except any that an order of spins or orbitals brings, so the crystal may be unstable against one.", "No lower state came from starting with parallel or opposed spins.", "It has no gap, as the valence and conduction bands overlap, by at least 0.60 eV.", "With spin–orbit coupling it has no gap, as the valence and conduction bands overlap by at least 0.55 eV. Without it there is none, as they overlap by at least 0.60 eV. The two overlaps come from different k-points, so a change in them needn't all be the coupling's."]}, "run_times": {"relaxation_and_ground_state": ["The learned potential PET-MAD, first guess at the structure, which DFT may not use (14 atoms): 12 s on 4 vCPUs (AMD EPYC).", "r²SCAN single point, 4 runs (14 atoms): from 16 s (135 k-points, light settings) to 28 s (36 k-points, spin-polarised) on 4 vCPUs (AMD EPYC), summing to 85 s.", "r²SCAN single point, 9 runs: from 10 s (14 atoms, 135 k-points, spin-polarised, light settings) to 35 s (28 atoms, 72 k-points, spin-polarised, light settings) on 16 vCPUs (AMD EPYC), summing to 3.2 min.", "r²SCAN relaxation, 2 runs (14 atoms): 12 s (48 k-points, 4 steps) and 19 s (120 k-points, 6 steps) on 16 vCPUs (AMD EPYC).", "r²SCAN single point with band energies, 4 runs (14 atoms, 162 k-points): from 12 s (bands at 47 k-points) to 44 s (bands at 455 k-points) on 16 vCPUs (AMD EPYC), summing to 93 s.", "r²SCAN single point with density of states (14 atoms, 48 k-points, 384-point k-mesh for the density of states): 14 s on 16 vCPUs (AMD EPYC).", "r²SCAN+SOC single point with density of states (14 atoms, 48 k-points, 384-point k-mesh for the density of states): 60 s on 16 vCPUs (AMD EPYC).", "r²SCAN+SOC single point with band energies (14 atoms, 48 k-points, bands at 14 k-points): 24 s on 16 vCPUs (AMD EPYC).", "Together these used 2.0 vCPU-hours."]}}